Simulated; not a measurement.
{"formula": "Rh3CuB2", "space_group": "Ibam", "property": "plasma frequency and Fermi velocity", "method": {"name": "r²SCAN", "program": "The DFT code and BoltzTraP2 26.3.1", "known_error": "In our tests on 28 metals, its plasma frequencies missed the measured ones by 13% in the median and were mostly too high, most of all in the magnets Fe and FeSn, at 1.7 and 2.6 times the measured."}, "notes": ["BoltzTraP2 interpolated the bands from 655 irreducible k-points. The sums over the Fermi surface are at 300 K, without spin–orbit coupling. The plasma frequency is Drude's, unscreened. All electrons are taken to have one mean free path λ, which isn't calculated. Correlations that make electrons heavier are left out."], "values": {"plasma_frequency_eV": 4.49, "rms_fermi_velocity_1e5_m_per_s": 4.58, "resistivity_times_mean_free_path_1e-16_ohm_m2": 11.8, "lowest_plasma_frequency_eV": 4.01, "highest_plasma_frequency_eV": 4.8, "resistivity_times_mean_free_path_along_best_axis_1e-16_ohm_m2": 10.8, "resistivity_times_mean_free_path_along_worst_axis_1e-16_ohm_m2": 13.7}, "structure": {"cell": {"a": 5.094, "b": 9.965, "c": 5.422}, "sites": [["Rh", "4a", 0, 0, 0.25], ["Rh", "8g", 0, 0.278, 0.25], ["Cu", "4d", 0.5, 0, 0], ["B", "8j", 0.1913, 0.1439, 0]], "relaxed_in": "r²SCAN", "starting_structure": "a calculated one from the Alexandria database"}, "ground_state": {"method": "r²SCAN", "program": "dft", "energy_above_hull_meV_per_atom": 31, "magnetic_order": "none"}, "notes_on_the_results": {"notes": ["The plasma frequency is 4.80 eV along c, 4.62 along a and 4.01 along b, with a root mean square of 4.49. On their own k-mesh, these sums have 0.42 states per eV and atom at the Fermi level.", "The resistivity times λ is 10.8 × 10⁻¹⁶ Ω m² along a, 11.2 along c and 13.7 along b, with a harmonic mean of 11.8."]}, "run_times": {"this_property": ["r²SCAN single point with band energies, 5 runs (12 atoms, 320 k-points): from 6 s (bands at 110 k-points) to 39 s (bands at 320 k-points) on 16 vCPUs, summing to 78 s.", "BoltzTraP2, band interpolation and Boltzmann transport, 3 runs (12 atoms, 8 bands): from 6 s (110 irreducible k-points) to 11 s (655 irreducible k-points) on 4 vCPUs (Intel Xeon), summing to 24 s.", "Together these used 22 vCPU-minutes."]}}